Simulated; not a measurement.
{"formula": "Ba2TaMoN5", "space_group": "Cmc2_1", "property": "band gap under pressure", "method": {"name": "r²SCAN, from cells of slightly less and more volume with the shape and atoms relaxed, at 0 K", "program": "dft", "known_error": "In our tests of r²SCAN on nine mostly stiff crystals without moments, the gap's dE/d ln V was on average 1.0 eV from the measured one and its dE/dP 7 meV per GPa, though a soft crystal's error per GPa can be many times that."}, "notes": ["The slopes leave out spin–orbit coupling, which can change them.", "The remaining notes are on the crystal's structure and ground state.", "The gap in r²SCAN is typically 20 to 30% too narrow, by our tests."], "caution": "Some of these results are doubtful; see the notes after them.", "structure": {"cell": {"a": 3.35, "b": 15.751, "c": 11.41}, "sites": [["Ba", "4a", 0, 0.1168, 0], ["Ba", "4a", 0, 0.1358, 0.3551], ["Ta", "4a", 0, 0.2138, 0.6427], ["Mo", "4a", 0, 0.4417, 0.2312], ["N", "4a", 0, 0.0382, 0.6513], ["N", "4a", 0, 0.2932, 0.0395], ["N", "4a", 0, 0.3274, 0.2765], ["N", "4a", 0, 0.3282, 0.6722], ["N", "4a", 0, 0.4968, 0.3649]], "relaxed_in": "r²SCAN", "starting_structure": "a calculated one from the Alexandria database"}, "values": {"gap_slope_with_pressure_meV_per_GPa": 2.9, "gap_slope_with_log_volume_eV": -0.26, "least_direct_gap_slope_with_log_volume_eV": -0.73, "hydrostatic_bulk_modulus_GPa": 88.9}, "ground_state": {"method": "r²SCAN", "program": "dft", "energy_above_hull_meV_per_atom": 60, "band_gap_eV": 1.74, "band_gap_with_spin_orbit_eV": 1.71, "magnetic_order": "none"}, "notes_on_the_results": {"notes": ["With 2% less and more volume (steps of 0.02 in ln V), and the shape and atoms relaxed, the pressure changes by +1.86 and −1.70 GPa, which is a bulk modulus of 88.9 GPa. Each 1% of volume changes a by 0.22%, b by 0.32% and c by 0.47%.", "The r²SCAN gap changes by +5 meV when squeezed and by −5 meV when stretched, so dE/d ln V is −0.26 eV and dE/dP is 2.9 meV per GPa.", "The least direct gap changes by +14 meV when squeezed and by −15 meV when stretched, so its dE/d ln V is −0.73 eV and its dE/dP is 8.3 meV per GPa.", "A slope of under 1 eV in the volume is within the method's error, so even its sign is unsure."]}, "run_times": {"this_property": ["r²SCAN relaxation in a fixed cell, 6 runs (18 atoms, 144 k-points): from 15 s (3 steps) to 36 s (7 steps) on 16 vCPUs (AMD EPYC), summing to 2.5 min.", "r²SCAN single point with band energies (18 atoms, 40 k-points, bands at 32 k-points): 24 s on 4 vCPUs (Intel Xeon).", "r²SCAN single point with band energies, 2 runs (18 atoms, 40 k-points, bands at 57 k-points): 12 to 16 s each on 16 vCPUs (AMD EPYC).", "Together these used 50 vCPU-minutes."]}}